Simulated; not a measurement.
{"formula": "La2O3", "space_group": "P-3m1", "property": "orbital make-up of the electronic states", "method": {"name": "r²SCAN, with Löwdin's projections of the states", "program": "our DFT code", "known_error": "In our tests on 61 crystals, our DFT code and VASP agreed within 0.05 eV on a centre and 1 point on a share nine times in ten, but another choice of orbitals often changes a share by 10 to 60% of itself, and typically moves a centre by 0.1 eV, or by 0.3 for an early metal's d and 0.7 for a metal's p."}, "notes": ["Our DFT code projects the states on free atoms' orbitals, made orthogonal by Löwdin's method, and our own script averages over energy, so counts and shares are approximate.", "A shell's centre is the mean energy of the middle 80% of its filled states, over all its element's atoms, and its marks are the means around their 10% and 90% points. Its count includes its share of the bonds, so a formally empty shell has one too.", "What a shell has below the lowest energy that is counted, as in the 2s bands of N, O and F, is left out, so its count can be short.", "Energies are from the valence-band top, and states are counted down to −12 eV. A shell may have gaps between its marks, so its centre is a mean and needn't be a level. Weight in a distant band can pull a mark far out, and the centre too.", "The shares of the highest filled and the lowest empty state are means over any states that are degenerate with them. Those within 0.3 eV can differ, since a flatter band nearby can outweigh that state.", "The rest of the states lies in shells that aren't named, such as most elements' outer s, or in no orbital, as between the atoms. Most metals' empty p shells aren't projected on, so their neighbours' counts and shares take in part of that weight.", "The d shell of La is wide enough to take in part of the neighbours' states, so its weight in the filled states can be too high.", "The f shell of La is empty in the free atom, so its count is mixed in from other states, and its weight in the filled states depends much on the projection.", "r²SCAN puts the empty f levels of La too low, so their share of the lowest empty states can be too high.", "The remaining notes are on the crystal's structure and ground state.", "The gap in r²SCAN is typically 20 to 30% too narrow, by our tests."], "caution": "The crystal's structure or ground state is in some doubt; see the notes after the results.", "values": {"filled_shells": {"La 5d": {"electrons_per_atom": 1.2, "centre_eV": -1.79, "lower_mark_eV": -2.5, "upper_mark_eV": -0.7}, "La 4f": {"electrons_per_atom": 0.2, "centre_eV": -0.94, "lower_mark_eV": -2.1, "upper_mark_eV": -0.2}, "O 2p": {"electrons_per_atom": 4.8, "centre_eV": -1.2, "lower_mark_eV": -2.3, "upper_mark_eV": -0.2}}, "shares_within_0.3_eV_of_the_valence_band_top_percent": {"O 2p": 89, "La 4f": 4, "La 5d": 3, "the rest": 5}, "shares_within_0.3_eV_of_the_conduction_band_bottom_percent": {"La 5d": 64, "La 4f": 24, "O 2p": 10, "the rest": 2}, "shares_of_the_highest_filled_state_percent": {"O 2p": 92, "La 4f": 2, "the rest": 5}, "shares_of_the_lowest_empty_state_percent": {"La 5d": 76, "La 4f": 14, "O 2p": 9, "the rest": 2}}, "structure": {"cell": {"a": 3.935, "c": 6.126}, "sites": [["La", "2d", "1/3", "2/3", 0.2461], ["O", "1a", 0, 0, 0], ["O", "2d", "1/3", "2/3", 0.6461]], "relaxed_in": "r²SCAN", "starting_structure": "a calculated one from the Alexandria database"}, "ground_state": {"method": "r²SCAN", "program": "our DFT code", "energy_above_hull_meV_per_atom": 0, "magnetic_order": "none"}, "notes_on_the_results": {"notes": ["The remaining notes are on the crystal's structure and ground state.", "The crystal's relaxation moved far from the starting structure.", "The crystal's relaxation began in space group C2/m with 15 atoms in the primitive cell, and ended within 0.03 Å of the higher symmetry of space group P-3m1."]}, "run_times": {"this_property": ["Our DFT code, r²SCAN single point with density of states (5 atoms, 256 k-points, 2,304-point k-mesh for the density of states): 11 s on 4 vCPUs (AMD EPYC)."]}}